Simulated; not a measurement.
{"formula": "Bi3Ga5O12", "space_group": "Ia-3d", "property": "a calculation that gave no result", "of": {"calculation": "the study of a defect", "settings": {"put": "Yb", "on": "Bi", "light": true}}, "method": {"name": "the study of a defect, for the crystal as relaxed in r²SCAN", "program": "VASP 6.6.1"}, "notes": ["The remaining notes are on the crystal's structure and ground state.", "With spin–orbit coupling a gap in r²SCAN is usually too narrow, so it needn't be nearer the real one than the gap without."], "caution": "The crystal's structure or ground state is in some doubt; see the notes after the results.", "structure": {"cell": {"a": 12.534}, "sites": [["Bi", "24c", 0.125, 0, 0.25], ["Ga", "16a", 0, 0, 0], ["Ga", "24d", 0.375, 0, 0.25], ["O", "96h", 0.0311, 0.0514, 0.6478]], "relaxed_in": "r²SCAN", "starting_structure": "a calculated one from the Alexandria database"}, "ground_state": {"method": "r²SCAN", "program": "our DFT code", "energy_above_hull_meV_per_atom": 25, "magnetic_order": "none"}, "notes_on_the_results": {"notes": ["Its levels aren't settled, since at a charge of +1 and −1 a run didn't finish or didn't settle.", "The remaining notes are on the crystal's structure and ground state.", "The ground state's band edges weren't searched for again with spin–orbit coupling, so its gap with that may be too wide.", "Without spin–orbit coupling, a wide gap in r²SCAN of an oxide of Bi is typically within about 10% of the measured edge of absorption."]}, "run_times": {"this_calculation": ["Our DFT code, r²SCAN single point (80 atoms, 3×3×3 k-mesh): 11 s on 16 vCPUs (AMD EPYC).", "Our DFT code, HSE06 single point with band energies (80 atoms, 2×2×2 k-mesh, bands at 2 k-points): 6.7 min on 32 vCPUs (Intel Xeon).", "Our DFT code, r²SCAN single point with band energies (80 atoms, 3×3×3 k-mesh, bands at 4 k-points): 14 s on 16 vCPUs (AMD EPYC).", "Our DFT code, r²SCAN DFPT Γ-point phonons, permittivity and Born charges with their ground state (80 atoms, 3×3×3 k-mesh, further k-points of its own for the field's response): 8.0 min on 16 vCPUs (AMD EPYC)."]}}